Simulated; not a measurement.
{"formula": "Ti5Ge3", "space_group": "P6_3/mcm", "property": "relaxed structure and ground state", "method": {"name": "vdW-DF3-opt2", "program": "VASP 6.6.1", "in_general": "The crystal is relaxed with density functional theory in VASP, a plane-wave PAW code, using vdW-DF3-opt2, a nonlocal van der Waals functional, with spin. DFT starts from a learned potential's guess (PET-MAD or PET-OMat) where that lies near the starting structure, and from the starting structure too where the guess goes far. A few collinear magnetic orders are tried wherever a moment survives, and the relaxation keeps the starting symmetry unless such an order lowers it. All this is at 0 K, for perfectly ordered crystals, without zero-point energy, spin–orbit coupling or a Hubbard U. VASP gives the energies, forces and stresses, and our own optimiser moves the atoms and the cell, with the stress corrected for the finite cutoff."}, "structure": {"cell": {"a": 7.532, "c": 5.171}, "sites": [["Ti", "4d", "1/3", "2/3", 0], ["Ti", "6g", 0.2501, 0, 0.25], ["Ge", "6g", 0.6107, 0, 0.25]], "relaxed_in": "vdW-DF3-opt2", "starting_structure": "a measured one from the Crystallography Open Database", "before_relaxation": {"space_group": "P6_3/mcm", "cell": {"a": 7.537, "c": 5.223}, "sites": [["Ti", "4d", "1/3", "2/3", 0], ["Ti", "6g", 0.23, 0, 0.25], ["Ge", "6g", 0.6, 0, 0.25]]}}, "values": {"volume_Å3_per_atom": 15.88, "density_g_per_cm3": 5.98, "formation_energy_eV_per_atom": -0.716, "band_gap_eV": 0.0, "magnetic_order": "none"}, "measured": ["Measured at an unlisted temperature: a = 7.537 Å and c = 5.223 Å (Journal of Metals 3, 772, 1951; COD 1539020). The relaxed volume is 1.1% smaller. In the measured cell, the relaxed fractional coordinates put every atom within 0.16 Å of its measured place."], "notes_on_the_results": {"notes": ["Relaxed Ti₅Ge₃: space group P6_3/mcm, 16 atoms in the primitive cell, 15.88 Å³ per atom, 5.98 g/cm³", "Neighbours: Ti1 has 8 Ti (2 at 2.59 and 6 at 3.15 Å) and 6 Ge at 2.66 Å. Ti2 has 5 Ge (2 at 2.57, 1 at 2.72 and 2 at 2.79 Å) and 10 Ti (4 at 3.15, 4 at 3.20 and 2 at 3.26 Å). Ge has 9 Ti at 2.57 to 2.79 Å and 2 Ge at 3.08 Å.", "Formation energy: −0.716 eV per atom, from ω-Ti (space group P6/mmm; vdW-DF3-opt2 puts this form 12 meV per atom lower than hcp Ti) and Ge (space group Fd-3m).", "Magnetism: no moments. No lower state came from starting with parallel spins.", "Band gap (vdW-DF3-opt2): none, so it is a metal. The density of states at the Fermi level, averaged over about 0.1 eV, is 0.62 per eV per atom."]}, "run_times": {"this_calculation": ["VASP, vdW-DF3-opt2 single point, 4 runs (16 atoms): from 80 s (150 k-points, light settings) to 3.2 min (216 k-points) on 32 vCPUs (AMD EPYC), summing to 8.0 min.", "The learned potential PET-OMat, finite-difference Hessian to precondition DFT's relaxation, 2 runs (16 atoms): 11 to 12 s each on 4 vCPUs (AMD EPYC).", "VASP, vdW-DF3-opt2 relaxation, 2 runs (16 atoms): 6.0 min (96 k-points, 4 steps) and 6.7 min (216 k-points, 3 steps) on 32 vCPUs.", "VASP, vdW-DF3-opt2 single point with band energies (16 atoms, 216 k-points, bands at 68 k-points): 6.2 min on 32 vCPUs (AMD EPYC).", "Together these used 14 vCPU-hours."]}}